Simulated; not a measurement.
{"formula": "Sr2Pt2Bi", "space_group": "C2/c", "property": "relaxed structure and formation energy", "method": {"name": "r²SCAN+rVV10", "program": "dft"}, "notes": ["A learned potential took the relaxation's first steps, and DFT finished it. No distortion of lower symmetry was looked for, except any that an order of spins or orbitals brings, so the crystal may be unstable against one.", "The values with spin–orbit coupling rest on a further run, with no atom moved. All the others leave it out. In our tests on four compounds of Pb, formation energies lay 0.12 eV per atom below measured enthalpies on average without the coupling, and 0.03 below with it.", "The hull is built from a list of measured and predicted phases of these elements, in the same method. Most of those were relaxed by a learned potential and then loosely by DFT, which in a few left the potential's cell as it was.", "In our tests the cohesive energies of 22 transition metals missed by 0.4 eV per atom on average, and a compound carries its elements' errors in proportion.", "Without spin–orbit coupling, which lowers free atoms of Tl, Pb, Bi and Po, the cohesive energy is too high.", "The states at the Fermi level are averaged over about 0.1 eV.", "The formation energy is relative to fcc Sr (ferromagnetic in r²SCAN+rVV10, unlike the real metal; the moments lower that metal by about 8 meV per Sr atom), fcc Pt and rhombohedral Bi.", "Our list of phases has no other structure of this formula, so none was compared."], "values": {"formation_energy_eV_per_atom": -0.879, "energy_above_hull_meV_per_atom": 89, "cohesive_energy_eV_per_atom": 4.62, "band_gap_eV": 0.0, "states_at_fermi_level_per_eV_per_atom": 0.48, "unenhanced_sommerfeld_coefficient_mJ_per_K2_per_mol_of_atoms": 1.14, "density_g_per_cm3": 10.15, "volume_Å3_per_atom": 25.35, "magnetic_order": "none", "formation_energy_with_spin_orbit_eV_per_atom": -0.825, "band_gap_with_spin_orbit_eV": 0.0, "states_at_fermi_level_with_spin_orbit_per_eV_per_atom": 0.49, "dimensions_of_bonding": 3, "is_polar": false, "nearest_neighbours_Å": {"Pt–Pt": 2.65, "Pt–Bi": 2.8, "Sr–Pt": 3.15}, "neighbours": {"Sr": "6 Pt at 3.15 to 3.35 Å, 4 Bi at 3.46 to 3.59 Å and 5 Sr at 3.77 to 3.92 Å", "Pt": "2 Pt at 2.65 and 3.32 Å, 2 Bi at 2.80 and 2.95 Å and 6 Sr at 3.15 to 3.35 Å", "Bi": "4 Pt (2 at 2.80 and 2 at 2.95 Å) and 8 Sr at 3.46 to 3.59 Å"}, "lowest_mixture_of_other_formulas": [{"formula": "SrPt2", "space_group": "Fd-3m", "share_of_atoms": 0.55, "formation_energy_eV_per_atom": -0.928, "structure_is_from": "the Materials Project"}, {"formula": "Sr11Bi10", "space_group": "I4/mmm", "share_of_atoms": 0.35, "formation_energy_eV_per_atom": -1.06, "structure_is_from": "the Materials Project"}, {"formula": "SrPtBi", "space_group": "Pnma", "share_of_atoms": 0.1, "formation_energy_eV_per_atom": -0.868, "structure_is_from": "Alexandria"}], "energy_above_that_mixture_meV_per_atom": 89}, "structure": {"cell": {"a": 10.337, "b": 5.891, "c": 8.586, "beta": 104.16}, "sites": [["Sr", "8f", 0.1488, 0.1503, 0.1502], ["Pt", "8f", 0.1391, 0.368, 0.4883], ["Bi", "4e", 0, 0.6628, 0.25]], "relaxed_in": "r²SCAN+rVV10", "before_relaxation": {"source": "a calculated one from the Alexandria database", "space_group": "C2/c", "cell": {"a": 10.507, "b": 5.967, "c": 8.702, "beta": 104.17}, "sites": [["Sr", "8f", 0.1488, 0.1502, 0.1499], ["Pt", "8f", 0.1399, 0.3666, 0.4879], ["Bi", "4e", 0, 0.6591, 0.25]]}}, "notes_on_the_results": {"notes": ["No lower state came from starting with parallel or opposed spins."], "on_the_method": {"known_error": "On compounds with a large volume per atom in our tests, it missed measured formation enthalpies by 0.06 eV per atom and volumes by 1.7% on average. Its competing phases and elements may have used any of our builds. Put on one zero, their energies agreed within 0.13 meV per atom in nine of ten, but about one magnetic run in fifty ended in another state."}}, "run_times": {"relaxation_and_ground_state": ["The learned potential PET-MAD, first guess at the structure, which DFT may not use (10 atoms): 14 s on 4 vCPUs (AMD EPYC).", "r²SCAN+rVV10 single point, 2 runs (10 atoms): 16 s (144 k-points, light settings) and 20 s (48 k-points, spin-polarised) on 4 vCPUs (AMD EPYC).", "r²SCAN+rVV10 single point, 9 runs: from 10 s (10 atoms, 144 k-points, spin-polarised, light settings) to 21 s (10 atoms, 405 k-points) on 16 vCPUs (AMD EPYC), summing to 2.1 min.", "r²SCAN+rVV10 relaxation (10 atoms, 192 k-points, 7 steps): 24 s on 16 vCPUs (AMD EPYC).", "r²SCAN+rVV10 single point with band energies (10 atoms, 192 k-points, bands at 252 k-points): 26 s on 16 vCPUs (AMD EPYC).", "r²SCAN+rVV10 single point with density of states (10 atoms, 75 k-points, 600-point k-mesh for the density of states): 16 s on 16 vCPUs (AMD EPYC).", "r²SCAN+rVV10+SOC single point with density of states (10 atoms, 75 k-points, 600-point k-mesh for the density of states): 40 s on 16 vCPUs (AMD EPYC).", "Together these used 66 vCPU-minutes."]}}